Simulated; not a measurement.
{"formula": "Ti2AlN", "space_group": "P6_3/mmc", "property": "relaxed structure and ground state", "method": {"name": "BEEF-vdW", "program": "VASP 6.6.1", "in_general": "The crystal is relaxed with density functional theory in VASP, a plane-wave PAW code, using BEEF-vdW, a nonlocal van der Waals functional that was trained on molecules, solids and surfaces, with spin. DFT starts from a learned potential's guess (PET-MAD or PET-OMat) where that lies near the starting structure, and from the starting structure too where the guess goes far. A few collinear magnetic orders are tried wherever a moment survives, and the relaxation keeps the starting symmetry unless such an order lowers it. All this is at 0 K, for perfectly ordered crystals, without zero-point energy, spin–orbit coupling or a Hubbard U. VASP gives the energies, forces and stresses, and our own optimiser moves the atoms and the cell, with the stress corrected for the finite cutoff."}, "structure": {"cell": {"a": 2.991, "c": 13.645}, "sites": [["Ti", "4f", "1/3", "2/3", 0.5858], ["Al", "2c", "1/3", "2/3", 0.25], ["N", "2a", 0, 0, 0]], "relaxed_in": "BEEF-vdW", "starting_structure": "a calculated one from the Materials Project", "before_relaxation": {"space_group": "P6_3/mmc", "cell": {"a": 2.98, "c": 13.624}, "sites": [["Ti", "4f", "1/3", "2/3", 0.5858], ["Al", "2c", "1/3", "2/3", 0.25], ["N", "2a", 0, 0, 0]]}}, "values": {"volume_Å3_per_atom": 13.21, "density_g_per_cm3": 4.3, "formation_energy_eV_per_atom": -1.122, "band_gap_eV": 0.0, "magnetic_order": "none"}, "notes_on_the_results": {"notes": ["Relaxed Ti₂AlN: space group P6_3/mmc, 8 atoms in the primitive cell, 13.21 Å³ per atom, 4.30 g/cm³", "Neighbours: Ti has 3 N at 2.09 Å, 3 Al at 2.83 Å and 9 Ti (3 at 2.91 and 6 at 2.99 Å). Al has 6 Ti at 2.83 Å and 6 Al at 2.99 Å [anticuboctahedron]. N has 6 Ti at 2.09 Å [NTi₆ octahedron].", "Formation energy: −1.122 eV per atom, from hcp Ti (space group P6_3/mmc), fcc Al (space group Fm-3m) and N₂ molecules.", "Magnetism: no moments. No lower state came from starting with parallel spins.", "Band gap (BEEF-vdW): none, so it is a metal. The density of states at the Fermi level, averaged over about 0.1 eV, is 0.50 per eV per atom."]}, "run_times": {"this_calculation": ["VASP, BEEF-vdW single point, 4 runs (8 atoms): from 44 s (72 k-points, spin-polarised, light settings) to 47 s (507 k-points) on 16 vCPUs, summing to 3.0 min.", "The learned potential PET-OMat, finite-difference Hessian to precondition DFT's relaxation, 2 runs (8 atoms): 7 to 10 s each on 4 vCPUs (AMD EPYC).", "VASP, BEEF-vdW relaxation, 2 runs (8 atoms): 1.9 min (300 k-points, 4 steps) and 26 min (507 k-points, 3 steps) on 16 vCPUs.", "VASP, BEEF-vdW single point with band energies (8 atoms, 507 k-points, bands at 108 k-points): 88 s on 16 vCPUs (AMD EPYC).", "Together these used 8.7 vCPU-hours."]}}